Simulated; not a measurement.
{"series": "On fluorides and fluorinated surfaces, a metal atom takes 1 NH₂ in exchange for the surface's halide", "what_changes": "the surface", "about": "These values are gathered from the members' own records, and the series may have further members that aren't given here. A pair of members is compared in the methods that have both. The methods disagree on it if two put it in opposite orders, each by more than any stated margin, and it's otherwise too close to tell if one is within that margin. Signs are counted likewise. A percentage is null where the mean size is within the margin. Agreement between methods doesn't show that they're right.", "quantities": [{"quantity": "the energy to take up the last ligand from its acid, in eV", "methods_and_checks": ["A model of a step in thermal atomic layer etching. Materials and reagents are varied systematically, so this pair needn't be a known or workable etch. Each value is the energy of its equation's right side less the left, so a large positive one is a very unfavourable step. What isn't in square brackets is a gas. Each gas is the one written molecule, though some would condense or form dimers, as those of Al and Ga do strongly. Plane-wave PAW DFT, with no zero-point terms. Learned potentials proposed the structures, r²SCAN+rVV10 converged them, and any other method is a single point on those. RPBE has no dispersion term, so can put a state that dispersion binds, as it does a large adsorbed molecule, far too high. This sort missed our check against the temperatures at which chlorosilanes and TiCl₄ begin to etch fluoride powders, which tests only an order. Over 17 cases, the energy of an atom's whole removal from one flat face in r²SCAN+rVV10 put 28 of 38 like pairs (74%) in the measured order, where the mark was 75% and chance gives 50%. Those cases rest on seven slabs, and no other ligand or sort of surface was tested. With two or more ligands on the atom, one search alone can miss a far lower form. "], "members": [{"member": "GaF₃(01-12) at its fivefold site", "note": "[surface] + NH₃ → [Ga with 1 NH₂] + HF.", "HSE06-D3(BJ)": -0.49, "rev-vdW-DF2": -0.48, "RPBE": -0.26, "ωB97M-V": -0.42}, {"member": "HfF₄(100)", "note": "[surface] + NH₃ → [Hf with 1 NH₂] + HF.", "r²SCAN+rVV10": 0.76, "HSE06-D3(BJ)": 0.65, "rev-vdW-DF2": 0.71, "RPBE": 0.85, "ωB97M-V": 0.7}, {"member": "LaF₃(0001)", "note": "[surface] + NH₃ → [La with 1 NH₂] + HF.", "r²SCAN+rVV10": 1.53, "HSE06-D3(BJ)": 1.42, "rev-vdW-DF2": 1.48, "RPBE": 1.62, "ωB97M-V": 1.51}, {"member": "LiF(100)", "note": "[surface] + NH₃ → [Li with 1 NH₂] + HF.", "r²SCAN+rVV10": 2.32, "HSE06-D3(BJ)": 2.17, "rev-vdW-DF2": 2.29, "RPBE": 2.4, "ωB97M-V": 2.26}, {"member": "MgF₂(110)", "note": "[surface] + NH₃ → [Mg with 1 NH₂] + HF. By a learned potential, the surface with 1 NH₂ on its Mg atom and 1 F fewer is metastable by about 0.3 eV.", "r²SCAN+rVV10": 1.84, "HSE06-D3(BJ)": 1.77, "rev-vdW-DF2": 1.74, "RPBE": 1.87, "ωB97M-V": 1.76}, {"member": "ScF₃(100) at its fivefold site", "note": "[surface] + NH₃ → [Sc with 1 NH₂] + HF. Its own record lists a doubt.", "r²SCAN+rVV10": 1.02, "HSE06-D3(BJ)": 1.02, "rev-vdW-DF2": 1.02, "RPBE": 1.21, "ωB97M-V": 0.91}, {"member": "SnF₄(001)", "note": "[surface] + NH₃ → [Sn with 1 NH₂] + HF.", "r²SCAN+rVV10": 0.08, "HSE06-D3(BJ)": -0.04, "rev-vdW-DF2": -0.03, "RPBE": 0.17, "ωB97M-V": 0.02}, {"member": "SrF₂(111)", "note": "[surface] + NH₃ → [Sr with 1 NH₂] + HF.", "r²SCAN+rVV10": 2.04, "HSE06-D3(BJ)": 1.93, "rev-vdW-DF2": 1.98, "RPBE": 2.05, "ωB97M-V": 1.99}, {"member": "fluorinated bixbyite In₂O₃(111), with 3.4 F per nm²", "note": "[surface] + NH₃ → [In with 1 NH₂] + HF.", "r²SCAN+rVV10": 0.61, "HSE06-D3(BJ)": 0.44, "rev-vdW-DF2": 0.49, "RPBE": 0.63, "ωB97M-V": 0.56}, {"member": "fluorinated monoclinic HfO₂(-111), with 18.3 F per nm²", "note": "[surface] + NH₃ → [Hf with 1 NH₂] + HF. It starts from a rebuilt surface, 1.19 eV below the prepared one in r²SCAN+rVV10, in which the Hf atom has already come out onto the surface, 6.3 Å from its site, and has 6 F as neighbours. An O and an F have also traded sites 8 Å from that atom, which gives 0.2 eV of that gain. With 1 NH₂, 1 of the surface's own O has changed site. That state's energy includes this, on which the methods can differ much. With 1 NH₂, the Hf atom has moved 6.5 Å from its place in the rebuilt surface. The whole face can rebuild to a lower form. Its own record lists a doubt.", "r²SCAN+rVV10": 0.68, "HSE06-D3(BJ)": 0.76, "rev-vdW-DF2": 0.94, "ωB97M-V": 0.62}, {"member": "fluorinated monoclinic ZrO₂(-111), with 18.0 F per nm²", "note": "[surface] + NH₃ → [Zr with 1 NH₂] + HF. It starts from a rebuilt surface, 0.85 eV below the prepared one in r²SCAN+rVV10, in which the Zr atom has already come out onto the surface, 6.4 Å from its site, and has 6 F as neighbours. An O and an F have also traded sites 8 Å from that atom, which gives 0.2 eV of that gain. With 1 NH₂, 1 of the surface's own O has changed site. That state's energy includes this, on which the methods can differ much. With 1 NH₂, the Zr atom has moved 6.6 Å from its place in the rebuilt surface. The whole face can rebuild to a lower form. Its own record lists a doubt.", "r²SCAN+rVV10": 0.74, "HSE06-D3(BJ)": 0.7, "rev-vdW-DF2": 0.91, "RPBE": 2.03, "ωB97M-V": 0.62}, {"member": "fluorinated rutile SnO₂(110), with 9.3 F per nm²", "note": "[surface] + NH₃ → [Sn with 1 NH₂] + HF. By a learned potential, the surface with 1 NH₂ on its Sn atom and 1 F fewer is metastable by about 0.9 eV. Its own record lists a doubt.", "r²SCAN+rVV10": 0.36, "HSE06-D3(BJ)": 0.24, "rev-vdW-DF2": 0.23}, {"member": "fluorinated wurtzite ZnO(10-10), with 11.9 F per nm²", "note": "[surface] + NH₃ → [Zn with 1 NH₂] + HF. The whole face can rebuild to a lower form.", "r²SCAN+rVV10": 0.0, "HSE06-D3(BJ)": -0.09, "rev-vdW-DF2": -0.13, "RPBE": 0.02, "ωB97M-V": -0.02}, {"member": "fluorinated α-Al₂O₃(0001), with 10.2 F per nm²", "note": "[surface] + NH₃ → [Al with 1 NH₂] + HF. It starts from a rebuilt surface, 0.97 eV below the prepared one in r²SCAN+rVV10, in which the Al atom has moved 5.5 Å and has 3 F and 3 O as neighbours. Its own record lists a doubt.", "r²SCAN+rVV10": 0.09, "HSE06-D3(BJ)": -0.06, "rev-vdW-DF2": 0.03, "RPBE": 0.13, "ωB97M-V": 0.04}, {"member": "fluorinated α-Al₂O₃(0001), with 15.3 F per nm²", "note": "[surface] + NH₃ → [Al with 1 NH₂] + HF. Its own record lists a doubt.", "r²SCAN+rVV10": 0.81, "HSE06-D3(BJ)": 0.63, "rev-vdW-DF2": 0.72, "RPBE": 0.92, "ωB97M-V": 0.72}, {"member": "fluorinated β-Ga₂O₃(010), with 11.6 F per nm²", "note": "[surface] + NH₃ → [Ga with 1 NH₂] + HF. The whole face can rebuild to a lower form.", "r²SCAN+rVV10": -0.44, "HSE06-D3(BJ)": -0.59, "rev-vdW-DF2": -0.53, "ωB97M-V": -0.49}, {"member": "α-AlF₃(01-12) at its fivefold site", "note": "[surface] + NH₃ → [Al with 1 NH₂] + HF.", "r²SCAN+rVV10": 0.5, "HSE06-D3(BJ)": 0.38, "rev-vdW-DF2": 0.42, "RPBE": 0.59, "ωB97M-V": 0.44}, {"member": "α-AlF₃(01-12) at its sixfold site", "note": "[surface] + NH₃ → [Al with 1 NH₂] + HF.", "r²SCAN+rVV10": 0.5, "HSE06-D3(BJ)": 0.38, "rev-vdW-DF2": 0.42, "RPBE": 0.59, "ωB97M-V": 0.44}, {"member": "α-AlF₃(01-12) with one added AlF₃ unit", "note": "[surface] + NH₃ → [Al with 1 NH₂] + HF. With 1 NH₂, the Al atom has moved 3.4 Å from its site.", "r²SCAN+rVV10": 0.17, "HSE06-D3(BJ)": 0.08, "rev-vdW-DF2": 0.09, "RPBE": 0.26, "ωB97M-V": 0.11}, {"member": "α-cristobalite SiO₂(101) with 4.9 F per nm²", "note": "[surface] + NH₃ → [Si with 1 NH₂] + HF.", "r²SCAN+rVV10": 0.78, "HSE06-D3(BJ)": 0.67, "rev-vdW-DF2": 0.7, "RPBE": 0.79, "ωB97M-V": 0.71}, {"member": "β-Si₃N₄(0001) with 6.0 F and 6.0 NH per nm²", "note": "[surface] + NH₃ → [Si with 1 NH₂] + HF. Its own record lists a doubt.", "r²SCAN+rVV10": 0.95, "HSE06-D3(BJ)": 0.82, "rev-vdW-DF2": 0.86, "RPBE": 1.0, "ωB97M-V": 0.87}, {"member": "β-ZrF₄(100)", "note": "[surface] + NH₃ → [Zr with 1 NH₂] + HF.", "r²SCAN+rVV10": 0.89, "HSE06-D3(BJ)": 0.78, "rev-vdW-DF2": 0.84, "RPBE": 0.99, "ωB97M-V": 0.84}, {"member": "β-ZrF₄(100) with one added ZrF₄ unit", "note": "[surface] + NH₃ → [Zr with 1 NH₂] + HF. It starts from a rebuilt surface, 0.06 eV below the prepared one in r²SCAN+rVV10, in which the Zr atom has 6 F as neighbours. HSE06-D3(BJ), rev-vdW-DF2 and above all RPBE put the prepared surface below the rebuilt one, which shifts their values wherever only one side is rebuilt.", "r²SCAN+rVV10": 0.67, "RPBE": 0.04, "ωB97M-V": 0.64}]}, {"quantity": "the energy for the atom to leave with its ligands, in eV", "methods_and_checks": ["A model of a step in thermal atomic layer etching. Materials and reagents are varied systematically, so this pair needn't be a known or workable etch. Each value is the energy of its equation's right side less the left, so a large positive one is a very unfavourable step. What isn't in square brackets is a gas. Each gas is the one written molecule, though some would condense or form dimers, as those of Al and Ga do strongly. Plane-wave PAW DFT, with no zero-point terms. Learned potentials proposed the structures, r²SCAN+rVV10 converged them, and any other method is a single point on those. RPBE has no dispersion term, so can put a state that dispersion binds, as it does a large adsorbed molecule, far too high. This sort missed our check against the temperatures at which chlorosilanes and TiCl₄ begin to etch fluoride powders, which tests only an order. Over 17 cases, the energy of an atom's whole removal from one flat face in r²SCAN+rVV10 put 28 of 38 like pairs (74%) in the measured order, where the mark was 75% and chance gives 50%. Those cases rest on seven slabs, and no other ligand or sort of surface was tested. With two or more ligands on the atom, one search alone can miss a far lower form. "], "members": [{"member": "GaF₃(01-12) at its fivefold site", "note": "[Ga with 1 NH₂] → [vacancy] + GaF₂(NH₂). In r²SCAN+rVV10 the vacancy can heal by 1.1 eV.", "r²SCAN+rVV10": 5.39, "HSE06-D3(BJ)": 4.92, "rev-vdW-DF2": 4.44, "RPBE": 2.83, "ωB97M-V": 5.19}, {"member": "HfF₄(100)", "note": "[Hf with 1 NH₂] → [vacancy] + HfF₃(NH₂).", "r²SCAN+rVV10": 4.07, "HSE06-D3(BJ)": 3.69, "rev-vdW-DF2": 3.13, "RPBE": 1.15, "ωB97M-V": 4.12}, {"member": "LaF₃(0001)", "note": "[La with 1 NH₂] → [vacancy] + LaF₂(NH₂).", "r²SCAN+rVV10": 6.34, "HSE06-D3(BJ)": 5.94, "rev-vdW-DF2": 5.37, "RPBE": 2.96, "ωB97M-V": 6.52}, {"member": "LiF(100)", "note": "[Li with 1 NH₂] → [vacancy] + Li(NH₂).", "r²SCAN+rVV10": 3.51, "HSE06-D3(BJ)": 3.67, "rev-vdW-DF2": 3.13, "RPBE": 2.48, "ωB97M-V": 3.43}, {"member": "MgF₂(110)", "note": "[Mg with 1 NH₂] → [vacancy] + MgF(NH₂). By a learned potential, the surface with 1 NH₂ on its Mg atom and 1 F fewer is metastable by about 0.3 eV. In r²SCAN+rVV10 the vacancy can heal by 1.0 eV.", "r²SCAN+rVV10": 5.69, "HSE06-D3(BJ)": 5.44, "rev-vdW-DF2": 4.97, "RPBE": 3.79, "ωB97M-V": 5.47}, {"member": "ScF₃(100) at its fivefold site", "note": "[Sc with 1 NH₂] → [vacancy] + ScF₂(NH₂). In r²SCAN+rVV10 the vacancy can heal by 0.5 eV. Its own record lists a doubt.", "r²SCAN+rVV10": 5.31, "HSE06-D3(BJ)": 5.73, "rev-vdW-DF2": 5.0, "RPBE": 4.61, "ωB97M-V": 5.42}, {"member": "SnF₄(001)", "note": "[Sn with 1 NH₂] → [vacancy] + SnF₃(NH₂).", "r²SCAN+rVV10": 4.81, "HSE06-D3(BJ)": 4.32, "rev-vdW-DF2": 3.58, "RPBE": 1.63, "ωB97M-V": 4.54}, {"member": "SrF₂(111)", "note": "[Sr with 1 NH₂] → [vacancy] + SrF(NH₂).", "r²SCAN+rVV10": 6.44, "HSE06-D3(BJ)": 6.34, "rev-vdW-DF2": 5.88, "RPBE": 4.65, "ωB97M-V": 6.54}, {"member": "fluorinated bixbyite In₂O₃(111), with 3.4 F per nm²", "note": "[In with 1 NH₂] → [vacancy] + InF₂(NH₂).", "r²SCAN+rVV10": 6.38, "HSE06-D3(BJ)": 5.99, "rev-vdW-DF2": 5.32, "RPBE": 3.59, "ωB97M-V": 6.42}, {"member": "fluorinated monoclinic HfO₂(-111), with 18.3 F per nm²", "note": "[Hf with 1 NH₂] → [vacancy] + HfF₃(NH₂). It starts from a rebuilt surface, 1.19 eV below the prepared one in r²SCAN+rVV10, in which the Hf atom has already come out onto the surface, 6.3 Å from its site, and has 6 F as neighbours. An O and an F have also traded sites 8 Å from that atom, which gives 0.2 eV of that gain. With 1 NH₂, 1 of the surface's own O has changed site. That state's energy includes this, on which the methods can differ much. With 1 NH₂, the Hf atom has moved 6.5 Å from its place in the rebuilt surface. The whole face can rebuild to a lower form. Its own record lists a doubt.", "r²SCAN+rVV10": 3.29, "HSE06-D3(BJ)": 2.94, "rev-vdW-DF2": 2.4, "ωB97M-V": 3.38}, {"member": "fluorinated monoclinic ZrO₂(-111), with 18.0 F per nm²", "note": "[Zr with 1 NH₂] → [vacancy] + ZrF₃(NH₂). It starts from a rebuilt surface, 0.85 eV below the prepared one in r²SCAN+rVV10, in which the Zr atom has already come out onto the surface, 6.4 Å from its site, and has 6 F as neighbours. An O and an F have also traded sites 8 Å from that atom, which gives 0.2 eV of that gain. With 1 NH₂, 1 of the surface's own O has changed site. That state's energy includes this, on which the methods can differ much. With 1 NH₂, the Zr atom has moved 6.6 Å from its place in the rebuilt surface. The whole face can rebuild to a lower form. Its own record lists a doubt.", "r²SCAN+rVV10": 3.18, "HSE06-D3(BJ)": 2.95, "rev-vdW-DF2": 2.4, "RPBE": 0.11, "ωB97M-V": 3.3}, {"member": "fluorinated rutile SnO₂(110), with 9.3 F per nm²", "note": "[Sn with 1 NH₂] → [vacancy] + SnF₃(NH₂). By a learned potential, the surface with 1 NH₂ on its Sn atom and 1 F fewer is metastable by about 0.9 eV. Its own record lists a doubt.", "r²SCAN+rVV10": 5.93, "HSE06-D3(BJ)": 5.73, "rev-vdW-DF2": 4.73, "RPBE": 2.56}, {"member": "fluorinated wurtzite ZnO(10-10), with 11.9 F per nm²", "note": "[Zn with 1 NH₂] → [vacancy] + ZnF(NH₂). Around the vacancy, 1 of the surface's own O has changed site. That state's energy includes this, on which the methods can differ much. The whole face can rebuild to a lower form.", "r²SCAN+rVV10": 3.22, "HSE06-D3(BJ)": 3.1, "rev-vdW-DF2": 2.75, "RPBE": 1.84, "ωB97M-V": 3.15}, {"member": "fluorinated α-Al₂O₃(0001), with 10.2 F per nm²", "note": "[Al with 1 NH₂] → [vacancy] + AlF₂(NH₂). It starts from a rebuilt surface, 0.97 eV below the prepared one in r²SCAN+rVV10, in which the Al atom has moved 5.5 Å and has 3 F and 3 O as neighbours. Its own record lists a doubt.", "r²SCAN+rVV10": 5.23, "HSE06-D3(BJ)": 5.14, "rev-vdW-DF2": 4.68, "RPBE": 3.58, "ωB97M-V": 5.08}, {"member": "fluorinated α-Al₂O₃(0001), with 15.3 F per nm²", "note": "[Al with 1 NH₂] → [vacancy] + AlF₂(NH₂). Its own record lists a doubt.", "r²SCAN+rVV10": 4.91, "HSE06-D3(BJ)": 4.77, "rev-vdW-DF2": 4.11, "RPBE": 2.38, "ωB97M-V": 4.77}, {"member": "fluorinated β-Ga₂O₃(010), with 11.6 F per nm²", "note": "[Ga with 1 NH₂] → [vacancy] + GaF₂(NH₂). In r²SCAN+rVV10 the vacancy can heal by 1.2 eV. The whole face can rebuild to a lower form.", "r²SCAN+rVV10": 5.67, "HSE06-D3(BJ)": 5.14, "rev-vdW-DF2": 4.73, "RPBE": 2.88, "ωB97M-V": 5.61}, {"member": "α-AlF₃(01-12) at its fivefold site", "note": "[Al with 1 NH₂] → [vacancy] + AlF₂(NH₂). In r²SCAN+rVV10 the vacancy can heal by 0.7 eV.", "r²SCAN+rVV10": 6.06, "HSE06-D3(BJ)": 5.65, "rev-vdW-DF2": 5.17, "RPBE": 3.49, "ωB97M-V": 5.84}, {"member": "α-AlF₃(01-12) at its sixfold site", "note": "[Al with 1 NH₂] → [vacancy] + AlF₂(NH₂). In r²SCAN+rVV10 the vacancy can heal by 0.8 eV.", "r²SCAN+rVV10": 6.12, "HSE06-D3(BJ)": 5.72, "rev-vdW-DF2": 5.22, "RPBE": 3.57, "ωB97M-V": 5.9}, {"member": "α-AlF₃(01-12) with one added AlF₃ unit", "note": "[Al with 1 NH₂] → [vacancy] + AlF₂(NH₂). With 1 NH₂, the Al atom has moved 3.4 Å from its site.", "r²SCAN+rVV10": 4.2, "HSE06-D3(BJ)": 3.91, "rev-vdW-DF2": 3.59, "RPBE": 2.41, "ωB97M-V": 4.03}, {"member": "β-ZrF₄(100)", "note": "[Zr with 1 NH₂] → [vacancy] + ZrF₃(NH₂).", "r²SCAN+rVV10": 3.83, "HSE06-D3(BJ)": 3.5, "rev-vdW-DF2": 2.95, "RPBE": 0.92, "ωB97M-V": 3.87}, {"member": "β-ZrF₄(100) with one added ZrF₄ unit", "note": "[Zr with 1 NH₂] → [vacancy] + ZrF₃(NH₂). It starts from a rebuilt surface, 0.06 eV below the prepared one in r²SCAN+rVV10, in which the Zr atom has 6 F as neighbours. HSE06-D3(BJ), rev-vdW-DF2 and above all RPBE put the prepared surface below the rebuilt one, which shifts their values wherever only one side is rebuilt.", "r²SCAN+rVV10": 2.69, "HSE06-D3(BJ)": 2.35, "rev-vdW-DF2": 2.0, "RPBE": 0.35, "ωB97M-V": 2.7}]}, {"quantity": "the energy of the whole removal from this site, in eV", "methods_and_checks": ["A model of a step in thermal atomic layer etching. Materials and reagents are varied systematically, so this pair needn't be a known or workable etch. Each value is the energy of its equation's right side less the left, so a large positive one is a very unfavourable step. What isn't in square brackets is a gas. Each gas is the one written molecule, though some would condense or form dimers, as those of Al and Ga do strongly. Plane-wave PAW DFT, with no zero-point terms. Learned potentials proposed the structures, r²SCAN+rVV10 converged them, and any other method is a single point on those. RPBE has no dispersion term, so can put a state that dispersion binds, as it does a large adsorbed molecule, far too high. This sort missed our check against the temperatures at which chlorosilanes and TiCl₄ begin to etch fluoride powders, which tests only an order. Over 17 cases, the energy of an atom's whole removal from one flat face in r²SCAN+rVV10 put 28 of 38 like pairs (74%) in the measured order, where the mark was 75% and chance gives 50%. Those cases rest on seven slabs, and no other ligand or sort of surface was tested. With two or more ligands on the atom, one search alone can miss a far lower form. "], "members": [{"member": "GaF₃(01-12) at its fivefold site", "note": "[surface] + NH₃ → [vacancy] + GaF₂(NH₂) + HF. In r²SCAN+rVV10 the vacancy can heal by 1.1 eV.", "r²SCAN+rVV10": 5.02, "HSE06-D3(BJ)": 4.43, "rev-vdW-DF2": 3.96, "RPBE": 2.57, "ωB97M-V": 4.76}, {"member": "HfF₄(100)", "note": "[surface] + NH₃ → [vacancy] + HfF₃(NH₂) + HF.", "r²SCAN+rVV10": 4.84, "HSE06-D3(BJ)": 4.34, "rev-vdW-DF2": 3.84, "RPBE": 1.99, "ωB97M-V": 4.82}, {"member": "LaF₃(0001)", "note": "[surface] + NH₃ → [vacancy] + LaF₂(NH₂) + HF.", "r²SCAN+rVV10": 7.87, "HSE06-D3(BJ)": 7.36, "rev-vdW-DF2": 6.85, "RPBE": 4.58, "ωB97M-V": 8.03}, {"member": "LiF(100)", "note": "[surface] + NH₃ → [vacancy] + Li(NH₂) + HF.", "r²SCAN+rVV10": 5.83, "HSE06-D3(BJ)": 5.84, "rev-vdW-DF2": 5.42, "RPBE": 4.87, "ωB97M-V": 5.69}, {"member": "MgF₂(110)", "note": "[surface] + NH₃ → [vacancy] + MgF(NH₂) + HF. In r²SCAN+rVV10 the vacancy can heal by 1.0 eV.", "r²SCAN+rVV10": 7.53, "HSE06-D3(BJ)": 7.21, "rev-vdW-DF2": 6.71, "RPBE": 5.67, "ωB97M-V": 7.22}, {"member": "ScF₃(100) at its fivefold site", "note": "[surface] + NH₃ → [vacancy] + ScF₂(NH₂) + HF. In r²SCAN+rVV10 the vacancy can heal by 0.5 eV. Its own record lists a doubt.", "r²SCAN+rVV10": 6.33, "HSE06-D3(BJ)": 6.75, "rev-vdW-DF2": 6.02, "RPBE": 5.83, "ωB97M-V": 6.34}, {"member": "SnF₄(001)", "note": "[surface] + NH₃ → [vacancy] + SnF₃(NH₂) + HF.", "r²SCAN+rVV10": 4.89, "HSE06-D3(BJ)": 4.27, "rev-vdW-DF2": 3.55, "RPBE": 1.79, "ωB97M-V": 4.56}, {"member": "SrF₂(111)", "note": "[surface] + NH₃ → [vacancy] + SrF(NH₂) + HF.", "r²SCAN+rVV10": 8.48, "HSE06-D3(BJ)": 8.27, "rev-vdW-DF2": 7.86, "RPBE": 6.69, "ωB97M-V": 8.52}, {"member": "fluorinated bixbyite In₂O₃(111), with 3.4 F per nm²", "note": "[surface] + NH₃ → [vacancy] + InF₂(NH₂) + HF.", "r²SCAN+rVV10": 6.99, "HSE06-D3(BJ)": 6.43, "rev-vdW-DF2": 5.82, "RPBE": 4.22, "ωB97M-V": 6.97}, {"member": "fluorinated monoclinic HfO₂(-111), with 18.3 F per nm²", "note": "[surface] + NH₃ → [vacancy] + HfF₃(NH₂) + HF. It starts from a rebuilt surface, 1.19 eV below the prepared one in r²SCAN+rVV10, in which the Hf atom has already come out onto the surface, 6.3 Å from its site, and has 6 F as neighbours. An O and an F have also traded sites 8 Å from that atom, which gives 0.2 eV of that gain. The whole face can rebuild to a lower form. Its own record lists a doubt.", "r²SCAN+rVV10": 3.97, "HSE06-D3(BJ)": 3.7, "rev-vdW-DF2": 3.34, "RPBE": 2.21, "ωB97M-V": 4.0}, {"member": "fluorinated monoclinic ZrO₂(-111), with 18.0 F per nm²", "note": "[surface] + NH₃ → [vacancy] + ZrF₃(NH₂) + HF. It starts from a rebuilt surface, 0.85 eV below the prepared one in r²SCAN+rVV10, in which the Zr atom has already come out onto the surface, 6.4 Å from its site, and has 6 F as neighbours. An O and an F have also traded sites 8 Å from that atom, which gives 0.2 eV of that gain. The whole face can rebuild to a lower form. Its own record lists a doubt.", "r²SCAN+rVV10": 3.92, "HSE06-D3(BJ)": 3.64, "rev-vdW-DF2": 3.32, "RPBE": 2.15, "ωB97M-V": 3.92}, {"member": "fluorinated rutile SnO₂(110), with 9.3 F per nm²", "note": "[surface] + NH₃ → [vacancy] + SnF₃(NH₂) + HF. Its own record lists a doubt.", "r²SCAN+rVV10": 6.28, "HSE06-D3(BJ)": 5.97, "rev-vdW-DF2": 4.96, "RPBE": 2.99, "ωB97M-V": 6.25}, {"member": "fluorinated wurtzite ZnO(10-10), with 11.9 F per nm²", "note": "[surface] + NH₃ → [vacancy] + ZnF(NH₂) + HF. Around the vacancy, 1 of the surface's own O has changed site. That state's energy includes this, on which the methods can differ much. The whole face can rebuild to a lower form.", "r²SCAN+rVV10": 3.22, "HSE06-D3(BJ)": 3.01, "rev-vdW-DF2": 2.63, "RPBE": 1.86, "ωB97M-V": 3.13}, {"member": "fluorinated α-Al₂O₃(0001), with 10.2 F per nm²", "note": "[surface] + NH₃ → [vacancy] + AlF₂(NH₂) + HF. It starts from a rebuilt surface, 0.97 eV below the prepared one in r²SCAN+rVV10, in which the Al atom has moved 5.5 Å and has 3 F and 3 O as neighbours. Its own record lists a doubt.", "r²SCAN+rVV10": 5.32, "HSE06-D3(BJ)": 5.08, "rev-vdW-DF2": 4.71, "RPBE": 3.71, "ωB97M-V": 5.12}, {"member": "fluorinated α-Al₂O₃(0001), with 15.3 F per nm²", "note": "[surface] + NH₃ → [vacancy] + AlF₂(NH₂) + HF. Its own record lists a doubt.", "r²SCAN+rVV10": 5.72, "HSE06-D3(BJ)": 5.4, "rev-vdW-DF2": 4.83, "RPBE": 3.3, "ωB97M-V": 5.49}, {"member": "fluorinated β-Ga₂O₃(010), with 11.6 F per nm²", "note": "[surface] + NH₃ → [vacancy] + GaF₂(NH₂) + HF. In r²SCAN+rVV10 the vacancy can heal by 1.2 eV. The whole face can rebuild to a lower form.", "r²SCAN+rVV10": 5.23, "HSE06-D3(BJ)": 4.55, "rev-vdW-DF2": 4.21, "RPBE": 2.49, "ωB97M-V": 5.12}, {"member": "α-AlF₃(01-12) at its fivefold site", "note": "[surface] + NH₃ → [vacancy] + AlF₂(NH₂) + HF. In r²SCAN+rVV10 the vacancy can heal by 0.7 eV.", "r²SCAN+rVV10": 6.56, "HSE06-D3(BJ)": 6.03, "rev-vdW-DF2": 5.58, "RPBE": 4.08, "ωB97M-V": 6.28}, {"member": "α-AlF₃(01-12) at its sixfold site", "note": "[surface] + NH₃ → [vacancy] + AlF₂(NH₂) + HF. In r²SCAN+rVV10 the vacancy can heal by 0.8 eV.", "r²SCAN+rVV10": 6.62, "HSE06-D3(BJ)": 6.1, "rev-vdW-DF2": 5.64, "RPBE": 4.17, "ωB97M-V": 6.34}, {"member": "α-AlF₃(01-12) with one added AlF₃ unit", "note": "[surface] + NH₃ → [vacancy] + AlF₂(NH₂) + HF.", "r²SCAN+rVV10": 4.37, "HSE06-D3(BJ)": 3.99, "rev-vdW-DF2": 3.68, "RPBE": 2.66, "ωB97M-V": 4.14}, {"member": "β-ZrF₄(100)", "note": "[surface] + NH₃ → [vacancy] + ZrF₃(NH₂) + HF.", "r²SCAN+rVV10": 4.71, "HSE06-D3(BJ)": 4.28, "rev-vdW-DF2": 3.78, "RPBE": 1.91, "ωB97M-V": 4.71}, {"member": "β-ZrF₄(100) with one added ZrF₄ unit", "note": "[surface] + NH₃ → [vacancy] + ZrF₃(NH₂) + HF. It starts from a rebuilt surface, 0.06 eV below the prepared one in r²SCAN+rVV10, in which the Zr atom has 6 F as neighbours. HSE06-D3(BJ), rev-vdW-DF2 and above all RPBE put the prepared surface below the rebuilt one, which shifts their values wherever only one side is rebuilt.", "r²SCAN+rVV10": 3.36, "HSE06-D3(BJ)": 2.72, "rev-vdW-DF2": 2.43, "ωB97M-V": 3.34}]}, {"quantity": "the energy of the whole removal from the bulk crystal, in eV", "methods_and_checks": ["A model of a step in thermal atomic layer etching. Materials and reagents are varied systematically, so this pair needn't be a known or workable etch. Each value is the energy of its equation's right side less the left, so a large positive one is a very unfavourable step. What isn't in square brackets is a gas. Each gas is the one written molecule, though some would condense or form dimers, as those of Al and Ga do strongly. Plane-wave PAW DFT, with no zero-point terms. Learned potentials proposed the structures, r²SCAN+rVV10 converged them, and any other method is a single point on those. RPBE has no dispersion term, so can put a state that dispersion binds, as it does a large adsorbed molecule, far too high. This sort missed our check against the temperatures at which chlorosilanes and TiCl₄ begin to etch fluoride powders, which tests only an order. Over 17 cases, the energy of an atom's whole removal from one flat face in r²SCAN+rVV10 put 28 of 38 like pairs (74%) in the measured order, where the mark was 75% and chance gives 50%. Those cases rest on seven slabs, and no other ligand or sort of surface was tested. With two or more ligands on the atom, one search alone can miss a far lower form. "], "members": [{"member": "GaF₃(01-12) at its fivefold site", "note": "[Ga's share of the crystal] + NH₃ → GaF₂(NH₂) + HF. It doesn't depend on the face.", "r²SCAN+rVV10": 3.19, "HSE06-D3(BJ)": 2.73, "rev-vdW-DF2": 2.44, "RPBE": 1.42, "ωB97M-V": 2.97}, {"member": "HfF₄(100)", "note": "[Hf's share of the crystal] + NH₃ → HfF₃(NH₂) + HF. It doesn't depend on the face.", "r²SCAN+rVV10": 3.92, "HSE06-D3(BJ)": 3.49, "rev-vdW-DF2": 3.12, "RPBE": 1.67, "ωB97M-V": 3.91}, {"member": "LaF₃(0001)", "note": "[La's share of the crystal] + NH₃ → LaF₂(NH₂) + HF. It doesn't depend on the face.", "r²SCAN+rVV10": 6.14, "HSE06-D3(BJ)": 5.89, "rev-vdW-DF2": 5.46, "RPBE": 3.92, "ωB97M-V": 6.26}, {"member": "LiF(100)", "note": "[Li's share of the crystal] + NH₃ → Li(NH₂) + HF. It doesn't depend on the face.", "r²SCAN+rVV10": 4.67, "HSE06-D3(BJ)": 4.74, "rev-vdW-DF2": 4.36, "RPBE": 3.96, "ωB97M-V": 4.55}, {"member": "MgF₂(110)", "note": "[Mg's share of the crystal] + NH₃ → MgF(NH₂) + HF. It doesn't depend on the face.", "r²SCAN+rVV10": 5.69, "HSE06-D3(BJ)": 5.49, "rev-vdW-DF2": 5.11, "RPBE": 4.33, "ωB97M-V": 5.45}, {"member": "ScF₃(100) at its fivefold site", "note": "[Sc's share of the crystal] + NH₃ → ScF₂(NH₂) + HF. It doesn't depend on the face. Its own record lists a doubt.", "r²SCAN+rVV10": 5.05, "HSE06-D3(BJ)": 4.92, "rev-vdW-DF2": 4.51, "RPBE": 3.74, "ωB97M-V": 5.03}, {"member": "SnF₄(001)", "note": "[Sn's share of the crystal] + NH₃ → SnF₃(NH₂) + HF. It doesn't depend on the face.", "r²SCAN+rVV10": 2.46, "HSE06-D3(BJ)": 1.97, "rev-vdW-DF2": 1.74, "RPBE": 0.62, "ωB97M-V": 2.22}, {"member": "SrF₂(111)", "note": "[Sr's share of the crystal] + NH₃ → SrF(NH₂) + HF. It doesn't depend on the face.", "r²SCAN+rVV10": 6.32, "HSE06-D3(BJ)": 6.2, "rev-vdW-DF2": 5.84, "RPBE": 4.93, "ωB97M-V": 6.28}, {"member": "α-AlF₃(01-12) at its fivefold site", "note": "[Al's share of the crystal] + NH₃ → AlF₂(NH₂) + HF. It doesn't depend on the face.", "r²SCAN+rVV10": 4.29, "HSE06-D3(BJ)": 3.93, "rev-vdW-DF2": 3.66, "RPBE": 2.66, "ωB97M-V": 4.07}, {"member": "α-AlF₃(01-12) at its sixfold site", "note": "[Al's share of the crystal] + NH₃ → AlF₂(NH₂) + HF. It doesn't depend on the face.", "r²SCAN+rVV10": 4.29, "HSE06-D3(BJ)": 3.93, "rev-vdW-DF2": 3.66, "RPBE": 2.66, "ωB97M-V": 4.07}, {"member": "α-AlF₃(01-12) with one added AlF₃ unit", "note": "[Al's share of the crystal] + NH₃ → AlF₂(NH₂) + HF. It doesn't depend on the face.", "r²SCAN+rVV10": 4.29, "HSE06-D3(BJ)": 3.93, "rev-vdW-DF2": 3.66, "RPBE": 2.66, "ωB97M-V": 4.07}, {"member": "β-ZrF₄(100)", "note": "[Zr's share of the crystal] + NH₃ → ZrF₃(NH₂) + HF. It doesn't depend on the face.", "r²SCAN+rVV10": 3.85, "HSE06-D3(BJ)": 3.46, "rev-vdW-DF2": 3.11, "RPBE": 1.63, "ωB97M-V": 3.84}, {"member": "β-ZrF₄(100) with one added ZrF₄ unit", "note": "[Zr's share of the crystal] + NH₃ → ZrF₃(NH₂) + HF. It doesn't depend on the face.", "r²SCAN+rVV10": 3.85, "HSE06-D3(BJ)": 3.46, "rev-vdW-DF2": 3.11, "RPBE": 1.63, "ωB97M-V": 3.84}], "agreement": {"margin": 0.03, "all methods but RPBE": {"on_each_member's_sign": {"agree": 13, "disagree": 0}, "on_each_pair's_order": {"agree": 71, "disagree": 0, "too_close_to_tell": 7}}, "all methods": {"on_each_member's_sign": {"agree": 13, "disagree": 0}, "on_each_pair's_order": {"agree": 68, "disagree": 3, "too_close_to_tell": 7}}, "HSE06-D3(BJ) against r²SCAN+rVV10": {"on_each_member's_sign": {"agree": 13, "disagree": 0}, "on_each_pair's_order": {"agree": 72, "disagree": 0, "too_close_to_tell": 6}, "mean_difference": -0.298, "mean_absolute_difference_as_percent_of_the_mean_size": 6.9, "mean_absolute_difference_in_changes_between_members_as_percent_of_their_mean_size": 14.1}, "rev-vdW-DF2 against r²SCAN+rVV10": {"on_each_member's_sign": {"agree": 13, "disagree": 0}, "on_each_pair's_order": {"agree": 72, "disagree": 0, "too_close_to_tell": 6}, "mean_difference": -0.633, "mean_absolute_difference_as_percent_of_the_mean_size": 14.2, "mean_absolute_difference_in_changes_between_members_as_percent_of_their_mean_size": 11.5}, "ωB97M-V against r²SCAN+rVV10": {"on_each_member's_sign": {"agree": 13, "disagree": 0}, "on_each_pair's_order": {"agree": 73, "disagree": 0, "too_close_to_tell": 5}, "mean_difference": -0.112, "mean_absolute_difference_as_percent_of_the_mean_size": 2.9, "mean_absolute_difference_in_changes_between_members_as_percent_of_their_mean_size": 10.6}, "RPBE against r²SCAN+rVV10": {"on_each_member's_sign": {"agree": 13, "disagree": 0}, "on_each_pair's_order": {"agree": 71, "disagree": 3, "too_close_to_tell": 4}, "mean_difference": -1.71, "mean_absolute_difference_as_percent_of_the_mean_size": 38.2, "mean_absolute_difference_in_changes_between_members_as_percent_of_their_mean_size": 40.3}}}]}